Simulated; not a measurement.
{"formula": "NaNbS2", "space_group": "P6_3/mmc", "property": "surface energy and band edges", "of": {"face": "(1 0 -1 4)", "termination": "S, with S at 1.51 Å beneath it as cut"}, "method": {"name": "r²SCAN on a slab, with HSE06 for the band edges that are marked so", "program": "dft", "known_error": "In our tests on ten faces, ionisation energies were on average 0.4 eV off in HSE06 and 0.8 in r²SCAN, and up to 1.1 and 1.7 too low (MgO), and seven faces' affinities 0.3 and 0.4 eV off on average, and up to 0.9 and 1.2; the surface energy is untested."}, "notes": ["The band edges given are the crystal's own.", "The surface stress is rough: in our test on one face of a metal, it went from 0.8 to 1.9 N/m with the mesh and the thickness.", "The cut isn't flat, but goes round some atoms.", "The slab is bare and stoichiometric. A learned potential (PET-OMat) chose its cut and starting positions, from which r²SCAN relaxed it, with its middle held. A reconstruction may have been missed."], "caution": "Some of these results are doubtful; see the notes after them.", "values": {"surface_energy_J_per_m2": 1.24, "ionisation_energy_eV": 3.36, "electron_affinity_eV": 2.57, "ionisation_energy_hse06_eV": 3.55, "electron_affinity_hse06_eV": 2.42, "work_function_eV": 3.49, "gap_at_face_eV": 0.0, "tensile_surface_stress_averaged_over_directions_N_per_m": 0.7, "outer_atoms_move_out_from_slab_middle_A": {"S": -0.04}}, "structure": {"cell": {"a": 3.416, "c": 14.148}, "sites": [["Na", "2a", 0, 0, 0], ["Nb", "2b", 0, 0, 0.25], ["S", "4f", "1/3", "2/3", 0.1402]], "relaxed_in": "r²SCAN", "starting_structure": "a measured one from the Crystallography Open Database", "slab": {"atoms": 64, "thickness_A": 18.2, "surface_cell": {"a": 3.42, "b": 18.45, "gamma": 90.0}}}, "ground_state": {"method": "r²SCAN", "program": "dft", "energy_above_hull_meV_per_atom": 0, "magnetic_order": "none"}, "notes_on_the_results": {"notes": ["Those differ slightly, which adds to the error of any difference between the runs, and can by itself fail a check.", "Relaxing forms new Na–S bonds of 2.58 Å in place of severed ones.", "It moves Na atoms by up to 2.1 Å, so the values are of a face that has rearranged, and may no longer end as it was cut.", "The face has states of its own at the Fermi level. Moments or a larger reconstruction could open a gap and lower the energy.", "In the slab's middle the Fermi level lies 0.1 eV under the crystal's gap. In a thick crystal, charge would pass between the face and the inside and bend the bands, so the ionisation energy and the affinity may be too low by about as much.", "HSE06 was run on a mesh that is coarse for a slab with no gap, so its band edges are less sure.", "The cut breaks 19.0 Na–S (2.80 Å) and 6.3 Nb–S (2.51 Å) bonds per nm², besides 6.3 Nb–Nb (3.42 Å) contacts, for the two new faces together.", "Another cut of this face gives 1.13 J/m².", "The remaining notes are on the crystal's structure and ground state.", "At its size, the gap in r²SCAN is typically 20 to 40% too narrow, by our tests, and can be under half the real one."]}, "run_times": {"this_property": ["The learned potential PET-OMat, first guess at the structure, which DFT may not use (8 atoms): 11 s on 4 vCPUs (AMD EPYC).", "The learned potential PET-OMat, screening and relaxations of candidate slabs, 3 runs (at most 128 atoms): from 53 s (1 face) to 7.5 min (14 faces) on 16 vCPUs (AMD EPYC), summing to 9.3 min.", "r²SCAN relaxation in a fixed cell, 14 runs (cell with vacuum): from 7 s (16 atoms, 28 k-points, 4 steps) to 69 s (64 atoms, 22 k-points, 4 steps) on 16 vCPUs (AMD EPYC), summing to 8.2 min.", "r²SCAN single point, 6 runs: from 11 s (16 atoms, 15 k-points, cell with vacuum) to 54 s (8 atoms, 1,408 k-points) on 4 vCPUs (AMD EPYC), summing to 2.9 min.", "r²SCAN single point, 11 runs: from 15 s (40 atoms, 12 k-points, cell with vacuum) to 81 s (64 atoms, 48 k-points, cell with vacuum) on 16 vCPUs (AMD EPYC), summing to 8.5 min.", "r²SCAN single point (32 atoms, 45 k-points, cell with vacuum): 29 s on 16 vCPUs (AMD EPYC).", "r²SCAN single point with band energies (32 atoms, 45 k-points, bands at 37 k-points, cell with vacuum): 51 s on 16 vCPUs (AMD EPYC).", "HSE06 single point with band energies (8 atoms, 128 k-points, bands at 4 k-points): 16 s on 16 vCPUs (AMD EPYC).", "HSE06 single point (8 atoms, 128 k-points): 17 s on 16 vCPUs (AMD EPYC).", "r²SCAN single point with band energies, 2 runs (8 atoms, bands at 1 k-point): 7 s (128 k-points) and 7 s (162 k-points) on 4 vCPUs (AMD EPYC).", "HSE06 single point, 5 runs (cell with vacuum): from 23 s (16 atoms, 15 k-points) to 3.3 min (40 atoms, 12 k-points) on 16 vCPUs (AMD EPYC), summing to 9.9 min.", "Together these used 10 vCPU-hours.", "These runs were for 5 cuts of its faces together."]}}